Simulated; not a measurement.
{"material": "amorphous SiO₂/largely crystalline HfO₂ with an oxide layer of 75% Mg and 25% B", "family": "dipole layers between amorphous silica and largely crystalline hafnia", "design": {"dopant": "Mg", "codopant": "B", "share": 25}, "added_cations_1e14_per_cm2": {"B": 1.81, "Mg": 5.44}, "method": "Learned potentials made this structure. NEP89 quenched the two films, and PET-MAD relaxed them, and then, with every mass set to 25 u, melted the middle of the stack at 5000 K, held it at 3200 K for 4.5 ps, cooled it to 1400 K in 9 ps and then to 100 K, and relaxed it. r²SCAN at 500 eV (PAW, Γ point, dipole correction) then relaxed it for up to 12 steps, towards 0.12 eV/Å. Atoms tagged 0 stayed where the potentials put them, and those tagged 2 moved as one body. The undoped stacks' and crystalline oxides' values were calculated beforehand in the DFT code, with the same PAW files. A threshold shift is the vacuum step of a blank, which is the same stack with a layer of HfO₂, less this stack's.", "check_against_measurements": "This method missed its check: for six elements, differences between mean shifts were 0.32 V off, where 0.25 was allowed and predicting no change gives 0.44. That supports a large change's direction, and not its size. The other quantities are unchecked.", "limits": "There is no silicon channel, gate metal or fixed charge, and the layer was put at the interface by hand. The potentials have no explicit long-range electrostatics. PET-MAD's energies favour large dipoles more than r²SCAN's do, so it probably exaggerates differences between layers. The slab's free faces can set its gap. The melt's height is fixed by an assumed volume for each oxide, which the added thickness mostly repeats.", "note": "This is one small glass. Its step scatters from glass to glass by 0.6 to 1.2 V, depending on the layer, so only the mean of many is a prediction. A state's shares are as the DFT code divides it among the atoms, and another division would give other shares.", "zero_of_the_shifts": "The blank only adds HfO₂ to HfO₂, which should shift nothing, yet its vacuum step lies 0.26 ± 0.05 V from that of the stack with no layer, for an unknown cause. So the zero of these shifts is unsure by about that much, and those from the blank were mostly more negative than the measured ones. This layer's mean shift is negative from the blank and positive from the stack with no layer, so the calculation doesn't show which way it moves a threshold.", "threshold_shift_of_all_cells_V": {"mean": -0.248, "standard_error": 0.075, "cells": 127, "mean_from_the_stack_with_no_layer": 0.017}, "r2SCAN": {"vacuum_step_hafnia_less_silica_eV": -0.647, "slab_gap_eV": 4.311, "highest_filled_state_shares": {"O": 0.94, "Si": 0.01, "Hf": 0.04, "Mg": 0.02, "B": 0.0}, "lowest_empty_state_shares": {"O": 0.66, "Si": 0.3, "Hf": 0.0, "Mg": 0.03, "B": 0.01}, "threshold_shift_V": -0.815, "largest_force_left_eV_per_angstrom": 0.076, "dopants": {"B": {"effective_coordination_number": 2.79, "oxygen_bond_angstrom": 1.361, "share_of_its_oxygens_on_Si": 0.67, "share_of_its_oxygens_on_Hf": 0.17}, "Mg": {"effective_coordination_number": 4.5, "oxygen_bond_angstrom": 2.037, "share_of_its_oxygens_on_Si": 0.52, "share_of_its_oxygens_on_Hf": 0.52}}, "Si_O_Si_bridges": 41, "oxygens_on_one_Si": 14, "O_O_bonds": 0}, "structure_from_the_learned_potentials": {"cell_angstrom": [10.5, 10.5, 28.0], "elements": "O Si O O O O O O O O O O O Si Si Si O O Si Si O O O O Si Si O Si Si O Si O Si O O O O Si O Si Si O O O Si O O O O O Si O O O O O O O Si O Si O Si O O Si Si Si Si O O O Hf O O Hf Hf O O O O O O O O O O O O Hf O O O Hf O Hf O O O O O O Hf O Hf O O Hf Hf Hf O O Hf O O O Hf Hf O O O O Hf O Hf Hf O Hf O Hf O Hf O O Hf Hf O O O Hf O O O Hf O O O Mg B O O Mg O O O Mg O Mg Mg Mg B", "tags": "01100111000100001100110111110001100100111000001010010110000111100011001111121122222111212221111211212221112211212222112211212122112221122211121211111111111111111", "positions_angstrom": [[9.02, 7.674, 6.089], [5.398, 8.953, 15.799], [4.968, 6.289, 9.956], [6.569, 7.898, 8.699], [5.704, 0.952, 7.741], [2.938, 9.104, 12.628], [7.83, 6.315, 15.384], [2.547, 1.975, 9.43], [7.184, 9.766, 6.152], [5.627, 4.313, 5.523], [6.888, 3.154, 7.408], [0.983, 3.398, 11.032], [9.786, 10.264, 6.049], [10.114, 6.482, 6.427], [3.222, 9.884, 6.37], [6.782, 3.162, 5.78], [6.541, 8.503, 14.733], [2.07, 6.758, 13.466], [4.653, 4.762, 6.789], [9.652, 3.538, 6.064], [7.72, 7.25, 12.756], [2.801, 7.006, 10.951], [3.261, 10.345, 7.922], [5.78, 2.321, 9.804], [6.945, 6.977, 14.19], [3.292, 6.267, 9.632], [2.148, 10.169, 10.419], [0.587, 6.259, 13.885], [9.175, 4.836, 8.686], [6.327, 1.685, 5.289], [5.993, 0.391, 6.217], [6.931, 10.339, 9.939], [3.171, 10.447, 11.703], [0.166, 2.249, 5.922], [3.303, 5.57, 6.364], [8.909, 8.81, 16.907], [5.41, 5.811, 7.755], [2.508, 6.942, 6.782], [4.616, 0.201, 11.057], [3.133, 2.697, 13.084], [7.62, 9.0, 9.395], [2.224, 7.022, 8.374], [3.272, 8.268, 6.289], [9.987, 6.098, 8.019], [8.67, 9.215, 6.58], [1.891, 0.118, 5.748], [8.338, 8.275, 10.732], [4.352, 3.371, 7.626], [6.7, 1.464, 12.117], [10.084, 5.055, 5.617], [0.534, 0.724, 6.452], [9.674, 4.89, 10.242], [1.067, 7.062, 6.07], [3.479, 3.292, 11.613], [2.704, 0.907, 15.877], [8.748, 9.251, 8.201], [8.274, 3.358, 5.208], [9.363, 3.619, 7.647], [5.638, 2.512, 8.214], [4.273, 3.068, 14.149], [6.055, 0.981, 10.788], [5.714, 5.965, 13.939], [10.186, 4.133, 11.665], [4.597, 10.316, 5.649], [0.81, 0.624, 8.081], [6.348, 6.304, 8.955], [2.462, 3.321, 10.341], [2.069, 7.778, 12.152], [2.168, 0.381, 8.971], [7.698, 5.417, 8.95], [5.461, 10.439, 16.442], [2.774, 4.714, 9.54], [0.202, 7.695, 16.934], [0.417, 10.107, 15.443], [0.578, 8.111, 11.768], [2.013, 0.628, 22.359], [2.176, 9.873, 18.731], [3.813, 5.816, 18.924], [3.762, 7.027, 22.791], [3.761, 9.834, 22.732], [7.26, 9.836, 22.739], [7.263, 1.777, 22.79], [3.762, 4.584, 22.737], [9.425, 1.062, 17.472], [7.185, 3.388, 19.185], [9.545, 6.318, 17.756], [9.002, 4.631, 20.783], [1.762, 6.21, 17.38], [9.011, 7.352, 20.976], [9.011, 0.63, 22.362], [5.51, 9.879, 20.778], [7.125, 0.635, 18.344], [7.047, 5.784, 18.43], [5.628, 9.789, 18.556], [0.234, 8.91, 18.978], [2.012, 5.879, 22.364], [5.499, 2.947, 16.944], [4.776, 5.469, 16.648], [9.001, 9.88, 20.778], [8.057, 0.966, 15.12], [7.26, 4.586, 22.745], [5.511, 4.63, 20.782], [5.513, 0.629, 22.363], [2.062, 8.678, 17.082], [5.485, 4.568, 18.56], [3.937, 8.392, 15.446], [3.762, 1.775, 22.789], [0.263, 3.215, 21.264], [0.682, 1.339, 16.386], [2.063, 4.53, 18.554], [2.01, 4.626, 20.781], [8.69, 3.598, 16.988], [3.764, 8.464, 21.261], [2.013, 2.1, 20.972], [5.512, 7.352, 20.978], [2.009, 9.875, 20.776], [3.637, 7.122, 17.405], [8.808, 4.644, 18.669], [0.26, 9.834, 22.729], [0.263, 7.027, 22.789], [3.821, 8.52, 19.05], [0.234, 3.853, 19.116], [0.262, 8.464, 21.26], [1.494, 1.091, 18.23], [7.262, 3.22, 21.266], [8.882, 9.987, 18.602], [7.263, 7.028, 22.792], [3.763, 3.216, 21.263], [0.343, 4.903, 14.811], [7.558, 1.942, 16.718], [0.264, 1.775, 22.788], [9.011, 5.881, 22.367], [5.514, 2.102, 20.978], [7.334, 8.689, 19.152], [5.46, 4.345, 15.072], [5.513, 5.88, 22.368], [9.012, 2.104, 20.976], [0.261, 4.585, 22.735], [5.704, 8.095, 17.215], [3.67, 1.958, 17.284], [3.734, 3.276, 19.064], [2.012, 7.349, 20.974], [1.804, 3.454, 13.654], [7.262, 8.469, 21.264], [0.007, 2.648, 15.035], [3.981, 0.519, 18.66], [2.178, 3.295, 16.97], [7.628, 7.247, 17.32], [0.773, 3.6, 14.506], [8.602, 9.48, 12.918], [2.814, 1.113, 12.795], [9.009, 9.754, 14.846], [10.491, 7.357, 14.912], [10.412, 5.636, 12.456], [9.208, 3.286, 12.53], [8.82, 4.572, 15.316], [7.211, 3.458, 14.858], [7.891, 2.085, 13.432], [2.368, 9.594, 15.156], [9.866, 6.947, 10.948], [8.189, 8.467, 12.233]]}, "structure_after_r2SCAN": {"cell_angstrom": [10.5, 10.5, 28.0], "elements": "O Si O O O O O O O O O O O Si Si Si O O Si Si O O O O Si Si O Si Si O Si O Si O O O O Si O Si Si O O O Si O O O O O Si O O O O O O O Si O Si O Si O O Si Si Si Si O O O Hf O O Hf Hf O O O O O O O O O O O O Hf O O O Hf O Hf O O O O O O Hf O Hf O O Hf Hf Hf O O Hf O O O Hf Hf O O O O Hf O Hf Hf O Hf O Hf O Hf O O Hf Hf O O O Hf O O O Hf O O O Mg B O O Mg O O O Mg O Mg Mg Mg B", "tags": "01100111000100001100110111110001100100111000001010010110000111100011001111121122222111212221111211212221112211212222112211212122112221122211121211111111111111111", "positions_angstrom": [[9.02, 7.674, 6.089], [5.646, 8.43, 15.427], [4.989, 6.252, 9.955], [6.569, 7.898, 8.699], [5.704, 0.952, 7.741], [2.856, 9.056, 12.604], [8.121, 5.762, 15.026], [2.623, 1.945, 9.36], [7.184, 9.766, 6.152], [5.627, 4.313, 5.523], [6.888, 3.154, 7.408], [1.084, 3.26, 10.968], [9.786, 10.264, 6.049], [10.114, 6.482, 6.427], [3.222, 9.884, 6.37], [6.782, 3.162, 5.78], [6.804, 7.989, 14.378], [2.18, 6.61, 13.326], [4.653, 4.762, 6.789], [9.652, 3.538, 6.064], [8.219, 7.032, 12.535], [2.882, 7.104, 10.866], [3.261, 10.345, 7.922], [5.768, 2.284, 9.797], [7.305, 6.512, 13.845], [3.314, 6.27, 9.596], [2.098, 10.118, 10.381], [0.746, 6.005, 13.781], [9.175, 4.836, 8.686], [6.327, 1.685, 5.289], [5.993, 0.391, 6.217], [6.91, 10.315, 9.863], [3.135, 10.373, 11.637], [0.166, 2.249, 5.922], [3.303, 5.57, 6.364], [9.188, 8.358, 16.582], [5.41, 5.811, 7.755], [2.508, 6.942, 6.782], [4.592, 0.096, 10.992], [3.362, 2.59, 12.9], [7.624, 8.992, 9.354], [2.224, 7.022, 8.374], [3.272, 8.268, 6.289], [9.987, 6.098, 8.019], [8.67, 9.215, 6.58], [1.891, 0.118, 5.748], [8.384, 8.254, 10.623], [4.352, 3.371, 7.626], [6.709, 1.323, 12.055], [10.084, 5.055, 5.617], [0.534, 0.724, 6.452], [9.66, 4.724, 10.233], [1.067, 7.062, 6.07], [3.655, 3.248, 11.447], [3.005, 0.443, 15.5], [8.748, 9.251, 8.201], [8.274, 3.358, 5.208], [9.363, 3.619, 7.647], [5.638, 2.512, 8.214], [4.613, 2.661, 13.877], [6.022, 0.906, 10.732], [6.159, 5.468, 13.408], [10.263, 3.918, 11.597], [4.597, 10.316, 5.649], [0.81, 0.624, 8.081], [6.348, 6.304, 8.955], [2.554, 3.288, 10.262], [2.047, 7.693, 12.08], [2.168, 0.381, 8.971], [7.698, 5.417, 8.95], [5.681, 9.91, 16.074], [2.768, 4.726, 9.509], [0.49, 7.213, 16.747], [0.712, 9.773, 15.116], [0.531, 7.904, 11.726], [2.326, 0.017, 21.942], [2.51, 9.374, 18.33], [4.125, 5.262, 18.509], [4.075, 6.416, 22.374], [4.074, 9.223, 22.315], [7.573, 9.225, 22.322], [7.576, 1.166, 22.373], [4.075, 3.973, 22.32], [9.769, 0.643, 17.26], [7.54, 2.787, 18.725], [9.813, 5.871, 17.536], [9.315, 4.02, 20.366], [2.035, 5.708, 17.057], [9.324, 6.741, 20.559], [9.324, 0.019, 21.945], [5.824, 9.268, 20.361], [7.406, 0.084, 17.978], [7.338, 5.214, 18.032], [5.93, 9.228, 18.167], [0.546, 8.383, 18.579], [2.325, 5.268, 21.947], [5.809, 2.463, 16.616], [5.094, 5.002, 16.225], [9.314, 9.268, 20.361], [8.421, 0.508, 14.966], [7.573, 3.976, 22.328], [5.824, 4.02, 20.366], [5.826, 0.018, 21.946], [2.366, 8.178, 16.69], [5.783, 4.017, 18.161], [4.205, 7.856, 15.048], [4.075, 1.164, 22.372], [0.576, 2.604, 20.847], [0.964, 0.965, 16.058], [2.371, 3.987, 18.168], [2.323, 4.015, 20.364], [9.119, 3.146, 16.575], [4.077, 7.853, 20.844], [2.326, 1.489, 20.555], [5.825, 6.741, 20.561], [2.322, 9.264, 20.36], [3.92, 6.593, 17.012], [9.139, 4.119, 18.278], [0.573, 9.223, 22.312], [0.576, 6.416, 22.372], [4.118, 7.961, 18.646], [0.552, 3.29, 18.708], [0.576, 7.853, 20.843], [1.868, 0.604, 17.84], [7.575, 2.609, 20.85], [9.163, 9.513, 18.244], [7.576, 6.417, 22.375], [4.076, 2.604, 20.846], [0.605, 4.669, 14.744], [7.878, 1.544, 16.5], [0.577, 1.164, 22.372], [9.324, 5.27, 21.95], [5.827, 1.491, 20.561], [7.631, 8.118, 18.75], [5.844, 3.94, 14.689], [5.826, 5.269, 21.951], [9.325, 1.492, 20.559], [0.574, 3.974, 22.318], [5.991, 7.56, 16.82], [3.999, 1.416, 16.896], [4.033, 2.717, 18.67], [2.325, 6.738, 20.557], [2.242, 3.539, 13.581], [7.575, 7.858, 20.847], [0.458, 2.346, 14.669], [4.301, -0.027, 18.284], [2.503, 2.807, 16.562], [7.924, 6.751, 17.023], [1.18, 3.43, 14.396], [8.637, 9.436, 12.78], [2.762, 1.108, 12.601], [9.345, 9.287, 14.671], [10.569, 7.12, 14.704], [10.543, 5.365, 12.406], [9.323, 3.054, 12.498], [9.125, 3.975, 14.808], [7.491, 2.904, 14.617], [8.147, 1.492, 13.246], [2.629, 9.142, 14.829], [9.72, 6.701, 11.099], [8.359, 8.402, 12.07]]}, "run_times": ["melt and quench of 2 cells with the learned potential PET-MAD, 64 runs (161 atoms): 2,740 to 5,607 s each on 4 vCPUs (AMD EPYC, Intel Xeon).", "r²SCAN relaxation, 128 runs (161 atoms): 110 to 922 s each on 16 vCPUs (AMD EPYC, Intel Xeon).", "HSE06 single point, 4 runs (161 atoms): 529 to 701 s each on 16 vCPUs (AMD EPYC, Intel Xeon)."]}